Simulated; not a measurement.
{"formula": "Mn3Al9Si", "space_group": "P6_3/mmc", "property": "surface energy and work function", "of": {"face": "(1 0 -1 0)", "termination": "2 Al, with 2 Al at 0.34 Å and Mn at 1.45 Å beneath it as cut"}, "method": {"name": "r²SCAN on a slab", "program": "dft", "known_error": "In our r²SCAN tests on four faces of Fe and Ni, work functions were 0.25 to 1.0 eV too low, and Fe's mean surface energy matched measurement; other magnets' are untested."}, "notes": ["The slab was started in the crystal's magnetic order, and no other was tried at the face.", "The surface stress is rough: in our test on one face of a metal, it went from 0.8 to 1.9 N/m with the mesh and the thickness.", "The moments are sizes, for each element's outermost atoms, however deep those lie. Each is within a sphere whose radius is about 0.4 of its atom's shortest bond, so a change in that bond at the face changes the value by that alone.", "The cut breaks 41.8 Al–Al (2.77 to 2.93 Å) and 7.0 Mn–Al (2.44 Å) bonds per nm², for the two new faces together.", "The slab is bare and stoichiometric. A learned potential (PET-OMat) chose its cut and starting positions, from which r²SCAN relaxed it. A reconstruction may have been missed, and no other thickness was tried.", "The remaining notes are on the crystal's structure and ground state.", "r²SCAN can give a metal moments that are too large, or that the real one lacks, and can choose the wrong order."], "values": {"surface_energy_J_per_m2": 1.38, "work_function_eV": 4.48, "tensile_surface_stress_averaged_over_directions_N_per_m": 1.3, "outer_atoms_move_out_from_slab_middle_A": {"Al": -0.02}, "moment_within_spheres_of_topmost_atoms_μB": {"Mn": 3.32}, "their_moment_within_spheres_in_the_crystal_μB": {"Mn": 1.94}}, "structure": {"cell": {"a": 7.467, "c": 7.682}, "sites": [["Mn", "6h", 0.1166, 0.2332, 0.25], ["Al", "6h", 0.4573, 0.9146, 0.25], ["Al", "12k", 0.2025, 0.405, 0.5619], ["Si", "2a", 0, 0, 0]], "relaxed_in": "r²SCAN", "starting_structure": "a calculated one from the Materials Project", "slab": {"atoms": 52, "thickness_A": 12.9, "surface_cell": {"a": 7.47, "b": 7.68, "gamma": 90.0}}}, "ground_state": {"method": "r²SCAN", "program": "dft", "energy_above_hull_meV_per_atom": 0, "magnetic_order": "ferromagnetic"}, "run_times": {"this_property": ["The learned potential PET-OMat, first guess at the structure, which DFT may not use (26 atoms): 8 s on 4 vCPUs (Intel Xeon).", "The learned potential PET-OMat, screening and relaxations of candidate slabs, 4 runs: from 55 s (at most 96 atoms, 1 face) to 2.8 min (at most 200 atoms, 8 faces) on 16 vCPUs (AMD EPYC), summing to 6.5 min.", "r²SCAN relaxation in a fixed cell, 4 runs (25 k-points, spin-polarised, cell with vacuum): from 4.8 min (52 atoms, 4 steps) to 28 min (78 atoms, 6 steps) on 16 vCPUs, summing to 65 min.", "r²SCAN single point, 7 runs (spin-polarised): from 56 s (26 atoms, 576 k-points) to 45 min (78 atoms, 64 k-points, cell with vacuum) on 16 vCPUs, summing to 88 min.", "Together these used 42 vCPU-hours.", "These runs were for 4 cuts of its faces together."]}}